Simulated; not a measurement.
{"formula": "BaMnAlF7", "space_group": "C2/c", "property": "effective masses", "method": {"name": "r²SCAN+U without spin–orbit coupling or phonons, as the bare bands' conductivity masses, averaged over each edge's carriers at 300 K", "program": "The DFT code and BoltzTraP2 26.3.1"}, "notes": ["A carrier's mass is the harmonic mean over directions.", "The distance to the next band is the least at one k-point, among the states within 0.1 eV of the edge.", "A density-of-states mass is that of one band with both spins which would hold as many carriers.", "The moments are held in their order, which a real crystal may have lost at 300 K. Another order, even of nearly the same energy, can halve or double a heavy mass.", "Values are capped at 50 mₑ. A heavier mass is only rough, and the interpolation's noise can make it far too light.", "These masses can depend strongly on the U, and with the same U two codes differed by a quarter in one of our tests. Real carriers in such a crystal may hop as small polarons, which are left out.", "Coordinates of k are in the reciprocal axes of the conventional cell.", "The remaining notes are on the crystal's structure and ground state.", "In our tests on five chlorides and bromides, the gap in r²SCAN with a U was up to 1.5 eV too narrow. We have tested no fluoride, whose gap may be several eV too narrow.", "r²SCAN+U can choose the wrong magnetic order, or give one to a crystal that really has none."], "caution": "Some of these results are doubtful; see the notes after them.", "values": {"electron_mass_mₑ": 0.57, "electron_masses_by_direction_mₑ": {"at 11° from the normal to the ab plane": 0.55, "along b": 0.56, "at 11° from a": 0.58}, "electron_density_of_states_mass_mₑ": 0.38, "effective_density_of_conduction_states_at_300_K_per_cm3": 5.9e+18, "conduction_bottom_at": "Γ", "distance_to_the_next_conduction_band_of_its_spin_eV": 0.24, "distance_to_the_conduction_bottom_of_the_other_spin_eV": 0.05, "hole_mass_mₑ": "over 50", "hole_masses_by_direction_mₑ": {"along b": 39, "at 4° from a": "over 50", "at 4° from the normal to the ab plane": "over 50"}, "hole_density_of_states_mass_mₑ": 15, "effective_density_of_valence_states_at_300_K_per_cm3": 1.4e+21, "valence_top_at": "zone-boundary point k = (0.5, 0.5, 0)", "distance_to_the_next_valence_band_of_its_spin_eV": 0.0, "distance_to_the_valence_top_of_the_other_spin_eV": 0.8}, "structure": {"cell": {"a": 13.701, "b": 5.21, "c": 14.49, "beta": 91.62}, "sites": [["Ba", "8f", 0.19, 0.462, 0.1211], ["Mn", "4a", 0, 0, 0], ["Mn", "4e", 0, 0.9524, 0.25], ["Al", "8f", 0.1193, 0.4926, 0.8751], ["F", "8f", 0.0023, 0.3987, 0.6571], ["F", "8f", 0.063, 0.0724, 0.1293], ["F", "8f", 0.0814, 0.3333, 0.4756], ["F", "8f", 0.1187, 0.2302, 0.302], ["F", "8f", 0.1274, 0.2058, 0.9507], ["F", "8f", 0.1619, 0.2906, 0.7814], ["F", "8f", 0.2435, 0.4475, 0.4116]], "relaxed_in": "r²SCAN+U (U = 1.7 eV on Mn)", "starting_structure": "a calculated one from the Materials Project"}, "ground_state": {"method": "r²SCAN+U", "program": "dft", "energy_above_hull_meV_per_atom": 0, "magnetic_order": "ferrimagnetic"}, "notes_on_the_results": {"notes": ["Holes, whose edge lies at the zone-boundary point k = (0.5, 0.5, 0): 39.2 mₑ along b, 280 at 4° from a and 390 at 4° from the normal to the ab plane, with a harmonic mean of 95. Their density-of-states mass, that of one band with both spins which would hold as many carriers as all their valleys do, is 14.9 mₑ. At the edge's own wavevector, the next band of its spin lies 0.02 eV lower. Among the states within 0.1 eV of the edge, that vertical distance falls to zero. The other spin's edge lies about 0.80 eV lower.", "The remaining notes are on the crystal's structure and ground state.", "Its opposed Mn moments are equal, as in an antiferromagnet, and it counts as ferrimagnetic only because no symmetry relates their sites."], "on_the_method": {"known_error": "We have no test on magnets or on bands as narrow as its holes', whose masses depend strongly on the functional and the U, and whose real carriers often hop as small polarons."}}, "run_times": {"this_property": ["r²SCAN+U single point with band energies, 8 runs (40 atoms, 96 k-points, spin-polarised): from 55 s (bands at 35 k-points) to 2.5 min (bands at 160 k-points) on 16 vCPUs (AMD EPYC), summing to 14 min.", "BoltzTraP2, band interpolation and Boltzmann transport (40 atoms, 10 bands, 285 irreducible k-points): 15 s on 4 vCPUs (AMD EPYC).", "Together these used 3.9 vCPU-hours."]}}